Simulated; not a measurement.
{"formula": "BaAgScS3", "space_group": "P2_1/m", "property": "electric field gradients and quadrupole couplings", "method": {"name": "r²SCAN", "program": "dft", "known_error": "In our tests on 74 crystals, 83 quadrupole couplings of various elements lay typically 10% from the measured ones, and within 25% four times in five, though small ones can be far off."}, "notes": ["The gradients are for atoms at rest. Vzz is the tensor's principal value of largest size. A coupling is the size of eQVzz/h, for the isotope's tabulated quadrupole moment Q (Stone, IAEA, INDC(NDS)-0833, 2021). A site's number counts its element's sites in the structure's order.", "The remaining notes are on the crystal's structure and ground state.", "r²SCAN puts Cu's and Ag's filled d levels too high, so such a compound's gap is typically 0.6 to 1.1 eV too narrow, and can close."], "caution": "Some of these results are doubtful; see the notes after them.", "structure": {"cell": {"a": 8.046, "b": 4.003, "c": 9.129, "beta": 107.89}, "sites": [["Ag", "2e", 0.0951, 0.25, 0.0954], ["Ba", "2e", 0.2246, 0.25, 0.756], ["Sc", "2e", 0.6778, 0.25, 0.6514], ["S", "2e", 0.111, 0.25, 0.3723], ["S", "2e", 0.542, 0.25, 0.3586], ["S", "2e", 0.731, 0.25, 0.9525]], "relaxed_in": "r²SCAN", "starting_structure": "a calculated one from the Open Quantum Materials Database"}, "values": {"sites": {"Ag": {"Vzz_1e21_V_per_m2": 4.36, "asymmetry": 0.11}, "Ba": {"Vzz_1e21_V_per_m2": -3.88, "asymmetry": 0.18, "isotope": "137Ba", "quadrupole_coupling_size_MHz": 22.1, "highest_NQR_line_MHz": 11.1}, "Sc": {"Vzz_1e21_V_per_m2": -1.81, "asymmetry": 0.85, "Vzz_axis": "towards a neighbouring S", "isotope": "45Sc", "quadrupole_coupling_size_MHz": 9.62, "highest_NQR_line_MHz": 1.9}, "S1": {"Vzz_1e21_V_per_m2": 3.7, "asymmetry": 0.73, "isotope": "33S", "quadrupole_coupling_size_MHz": 6.21, "highest_NQR_line_MHz": 3.37}, "S2": {"Vzz_1e21_V_per_m2": -1.76, "asymmetry": 0.89, "isotope": "33S", "quadrupole_coupling_size_MHz": 2.95, "highest_NQR_line_MHz": 1.66}, "S3": {"Vzz_1e21_V_per_m2": 5.8, "asymmetry": 0.41, "isotope": "33S", "quadrupole_coupling_size_MHz": 9.73, "highest_NQR_line_MHz": 5.0}}}, "ground_state": {"method": "r²SCAN", "program": "dft", "energy_above_hull_meV_per_atom": 25, "magnetic_order": "none"}, "notes_on_the_results": {"notes": ["Where the asymmetry is near 1, Vzz's sign and axis say little."]}, "run_times": {"this_property": ["r²SCAN single point with electric field gradients (12 atoms, 144 k-points): 19 s on 4 vCPUs (AMD EPYC)."]}}